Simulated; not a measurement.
{"formula": "Fr2ZrTe3", "space_group": "Cmcm", "property": "relaxed structure and formation energy", "method": {"name": "r²SCAN+rVV10", "program": "dft", "known_error": "On compounds with a large volume per atom in our tests, it missed measured formation enthalpies by 0.06 eV per atom and volumes by 1.7% on average."}, "notes": ["A learned potential took the relaxation's first steps, and DFT finished it. No distortion of lower symmetry was looked for, except any that an order of spins or orbitals brings, so the crystal may be unstable against one.", "The values with spin–orbit coupling rest on a further run, with no atom moved. All the others leave it out.", "The hull is built from a list of measured and predicted phases of these elements, in the same method. Most of those were relaxed by a learned potential and then loosely by DFT, which in a few left the potential's cell as it was.", "A label such as Te1 counts that element's sites, in the structure's order.", "Nearly all the compounds of Fr from which the hull is built are copies of like elements' compounds, so a missing competing phase is likelier than usual.", "Francium has no stable isotope, so this crystal is radioactive.", "Without spin–orbit coupling, a narrow gap in r²SCAN+rVV10 of a compound of Sb, Te, Hg or Tl can be too wide as well as too narrow."], "structure": {"cell": {"a": 13.838, "b": 10.349, "c": 7.656}, "sites": [["Fr", "8g", 0.1509, 0.1682, 0.25], ["Zr", "4c", 0, 0.5809, 0.25], ["Te", "4c", 0, 0.8423, 0.25], ["Te", "8e", 0.358, 0, 0]], "relaxed_in": "r²SCAN+rVV10", "before_relaxation": {"source": "a guess, made by putting other elements into another crystal's structure, with its cell estimated from like compounds, by learned potentials and a fit to DFT's volumes", "space_group": "Cmcm", "cell": {"a": 14.206, "b": 10.306, "c": 7.777}, "sites": [["Fr", "8g", 0.154, 0.1651, 0.25], ["Zr", "4c", 0, 0.5828, 0.25], ["Te", "4c", 0, 0.8478, 0.25], ["Te", "8e", 0.3593, 0, 0]]}}, "values": {"formation_energy_eV_per_atom": -1.228, "energy_above_hull_meV_per_atom": 0, "band_gap_eV": 1.03, "gap_is_direct": true, "least_direct_gap_eV": 1.03, "density_g_per_cm3": 5.57, "volume_Å3_per_atom": 45.68, "magnetic_order": "none", "formation_energy_with_spin_orbit_eV_per_atom": -1.225, "band_gap_with_spin_orbit_eV": 0.96, "least_direct_gap_with_spin_orbit_eV": 0.96, "dimensions_of_bonding": 3, "is_polar": false, "nearest_neighbours_Å": {"Zr–Te": 2.71, "Fr–Te": 3.86}, "neighbours": {"Fr": "7 Te at 3.86 to 4.36 Å and 1 Fr at 4.18 Å [1 more Te at 5.16 Å]", "Zr": "5 Te (1 at 2.71 and 4 at 2.87 Å) [ZrTe₅ square pyramid]", "Te1": "1 Zr at 2.71 Å and 6 Fr (2 at 3.97 and 4 at 4.36 Å)", "Te2": "2 Zr at 2.87 Å (93° apart) and 4 Fr (2 at 3.86 and 2 at 3.93 Å)"}, "lowest_mixture_of_other_formulas": [{"formula": "Fr4ZrTe4", "space_group": "P4_2/nmc", "share_of_atoms": 0.75, "formation_energy_eV_per_atom": -1.224, "structure_is_by_analogy": true}, {"formula": "ZrTe2", "space_group": "P-3m1", "share_of_atoms": 0.25, "formation_energy_eV_per_atom": -1.057, "structure_is_from": "the Materials Project"}], "energy_above_that_mixture_meV_per_atom": -46}, "notes_on_the_results": {"notes": ["Through its 5 Te, Zr shares edges with 2 Zr. That count leaves out Fr.", "The formation energy is relative to bcc Fr (a calculated form, as the solid has never been made), ω-Zr (lower in r²SCAN+rVV10 than its usual form) and trigonal Te.", "Another structure of this formula, one built by analogy with a form of Rb₂ZrTe₃, in space group P2_1/c, is level with the crystal, and its volume is about 7% smaller.", "The relaxed crystal is itself among the listed phases, one built by analogy with a form of Cs₂ZrSe₃.", "No moments survive from a start with parallel spins.", "The band gap is direct, at the zone-boundary point k = (1, 0, 0). Here k is in the reciprocal axes of the conventional cell."]}, "run_times": {"relaxation_and_ground_state": ["The learned potential PET-MAD, first guess at the structure, which DFT may not use (12 atoms): 12 s on 4 vCPUs (Intel Xeon).", "r²SCAN+rVV10 single point, 2 runs (12 atoms): 54 s (16 k-points) and 2.4 min (3×3×3 k-mesh, spin-polarised) on 4 vCPUs (Intel Xeon).", "r²SCAN+rVV10 relaxation, 2 runs (12 atoms): 77 s (3×3×3 k-mesh, 7 steps) and 78 s (105 k-points, 4 steps) on 16 vCPUs (Intel Xeon).", "r²SCAN+rVV10 single point with band energies, 2 runs (12 atoms, 3×3×3 k-mesh): 29 s (bands at 19 k-points) and 30 s (bands at 48 k-points) on 16 vCPUs (Intel Xeon).", "r²SCAN+rVV10+SOC single point with band energies (12 atoms, 16 k-points, bands at 8 k-points): 1.9 min on 16 vCPUs (Intel Xeon).", "Together these used 1.7 vCPU-hours."]}}